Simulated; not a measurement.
{"formula": "Ca2SiO4", "space_group": "P2_1/c", "property": "point defect", "of": {"defect": "P on Si's site"}, "method": {"name": "r²SCAN supercell at one k-point, searched from several starting structures in PBEsol, corrected for its size, and set against HSE06's band edges", "program": "VASP 6.6.1, with our DFT code for the band edges and the permittivity, and pydefect 0.10.1 for the correction", "known_error": "Twenty donors' levels were 0.15 eV from measured ones on average, but the seven deeper than 0.1 eV were 0.4 off and the worst 1.4; formation energies were 0.5 eV off for Schottky and Frenkel pairs, nearly all in halides, and a like calculation of neutral oxygen vacancies was 0.8 eV off."}, "notes": ["Charges from +1 to −1 were calculated, in a supercell of 112 atoms whose images lie 11.5 Å apart. There, at one mean-value k-point, away from Γ, VASP relaxed ten defect structures with PBEsol, and then, with r²SCAN, the best at each charge that the defect held. A relaxation stops, often at its first step in the second functional, once it is predicted to gain under 4 meV more in the first or 8 meV in the second, and that gain is counted. One that runs out of steps may have up to 50 meV left. The size correction (after Kumagai and Oba) uses a static permittivity of 11.0 to 13.6 by axis.", "The remaining notes are on the crystal's structure and ground state.", "A real form can lie above another if it is made at high pressure or temperature. DFT can also misrank two forms, as r²SCAN puts rutile above anatase, and hcp Co above bcc.", "The gap in r²SCAN is typically 20 to 30% too narrow, by our tests."], "caution": "Some of these results are doubtful; see the notes after them.", "structure": {"cell": {"a": 5.505, "b": 6.738, "c": 10.387, "beta": 117.03}, "sites": [["Ca", "4e", 0.017, 0.0023, 0.2985], ["Ca", "4e", 0.2952, 0.6562, 0.5688], ["Si", "4e", 0.3494, 0.2184, 0.5817], ["O", "4e", 0.1499, 0.1679, 0.1375], ["O", "4e", 0.2752, 0.1704, 0.9271], ["O", "4e", 0.2755, 0.5138, 0.0583], ["O", "4e", 0.3287, 0.7501, 0.3066]], "relaxed_in": "r²SCAN", "starting_structure": "a measured one from the Crystallography Open Database"}, "values": {"host_band_gap_eV": 6.64, "stable_charges": [1, -1], "further_charges_may_be_stable": true, "transition_levels": [{"charges": "+1/-1", "above_valence_band_eV": 5.0, "below_conduction_band_eV": 1.65}], "formation_energy_with_fermi_level_at_valence_band_top_eV": {"+1": -3.56, "-1": 6.43}, "formation_energy_with_fermi_level_in_mid_gap_eV": -0.24, "growth_for_these_energies": {"favours_the_defect": "most", "chemical_potentials_from_elements_at_0_K_eV": {"P": -0.37, "Si": -1.87}, "in_equilibrium_with": ["solid CaO from the Materials Project", "solid Ca₅P₈ from the Materials Project", "solid Ca₅SiO₄(PO₄)₂ from the Materials Project"]}}, "ground_state": {"method": "r²SCAN", "program": "our DFT code", "energy_above_hull_meV_per_atom": 14, "magnetic_order": "none"}, "notes_on_the_results": {"notes": ["Aligned by the mean electrostatic potential, HSE06's valence-band top lies 0.80 eV below r²SCAN's, and its conduction-band bottom 0.20 eV above r²SCAN's, whose gap is 5.64 eV with the supercell's settings. Unless it is said below, a deep level stays put while those edges move, so its depth changes by that edge's shift.", "The level (+1/−1) is where those two charges cross, but the charge 0 may be stable between them, since the search for a trapped electron found only one that has at most a quarter of its orbital on any one atom, and whose depth this method can't give. Such a carrier can still be a small polaron that one atom shares with its neighbours. By r²SCAN or r²SCAN+rVV10, with the self-interaction taken out, most that we examined had over two thirds of their orbital on seven atoms. The charge of −1 may not be stable at all, since the state at a charge of 0 may lie lower.", "At a charge of +1, it has 4 O at 1.52 to 1.56 Å, where Si had 4 O at 1.61 to 1.65 Å. At a charge of −1, it has 3 O at 1.57 to 1.62 Å, where Si had 4 O at 1.61 to 1.65 Å (of which 1 O is now 2.97 Å away), and lies 0.9 Å off the site.", "These further numbers aren't settled. A state at a charge of 0 isn't counted, since a carrier might trap itself more deeply. If it is counted, then by r²SCAN's own states, at +1, 0 and −1, the metastable (+1/0) lies 0.69 eV below the conduction-band bottom. At a charge of 0 the search for a trapped electron found one that is bound by 1.49 eV, but only 24% of it lies on its leading atom. The distortion that traps the electron costs 2.92 eV, so that its light would peak at 2.23 eV.", "O₂ is taken as no richer than at 1000 K and 1 bar, and all else is at 0 K. With the Fermi level less than 3.56 eV above the valence-band top, or less than 0.21 eV below the conduction-band bottom, its energy is below zero, so it would form until it had pushed the Fermi level back.", "Only the nearest neighbours are listed, so longer bonds may be left out. HSE06 often makes so wide a gap too narrow, by a few tenths of an eV or, in the widest, by over 2 eV, so levels may lie further from one edge or both than is given, and one just inside the true gap may be missed. The edges' error also passes into the formation energies of charged states, and of those with a shallow or localised carrier.", "The remaining notes are on the crystal's structure and ground state.", "The crystal lies 14 meV per atom above another structure of this formula, a measured one (COD 9014595) in space group Pnma."]}, "run_times": {"this_property": ["Our DFT code, r²SCAN single point (28 atoms, 30 k-points): 12 s on 4 vCPUs (AMD EPYC).", "Our DFT code, HSE06 single point (28 atoms, 18 k-points): 55 s on 16 vCPUs (AMD EPYC).", "Our DFT code, r²SCAN single point with band energies (28 atoms, 72 k-points, bands at 4 k-points): 8 s on 16 vCPUs (AMD EPYC).", "Our DFT code, r²SCAN DFPT Γ-point phonons, permittivity and Born charges with their ground state (28 atoms, 30 k-points, further k-points of its own for the field's response): 61 s on 16 vCPUs (AMD EPYC).", "pydefect, finite-size charge corrections, 15 runs: 2 to 5 s each on 4 vCPUs (AMD EPYC), summing to 40 s.", "Its runs, timed or not, include those on the perfect crystal, and any on an element, but not those behind its hull of competing phases."]}}